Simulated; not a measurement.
{"formula": "Ba2MgSi2O7", "space_group": "C2/c", "property": "point defect", "of": {"defect": "Li on Mg's site"}, "method": {"name": "r²SCAN supercell at one k-point, searched from several starting structures in PBEsol, corrected for its size, and set against HSE06's band edges", "program": "VASP 6.6.1, with our DFT code for the band edges and the permittivity, and pydefect 0.10.1 for the correction", "known_error": "Twenty-four acceptors' levels were 0.26 eV from measured ones on average, and mostly too deep, and localised holes were up to 0.8 eV too deep; formation energies were 0.5 eV off for Schottky and Frenkel pairs, nearly all in halides, and a like calculation of neutral oxygen vacancies was 0.8 eV off."}, "notes": ["Charges from +1 to −1 were calculated, in a supercell of 72 atoms whose images lie 9.6 Å apart. There, at one mean-value k-point, away from Γ, VASP relaxed nine defect structures with PBEsol, and then, with r²SCAN, the best at each charge that the defect held. A relaxation stops, often at its first step in the second functional, once it is predicted to gain under 4 meV more in the first or 8 meV in the second, and that gain is counted. One that runs out of steps may have up to 50 meV left. The size correction (after Kumagai and Oba) uses a static permittivity of 7.3 to 9.7 by axis.", "The remaining notes are on the crystal's structure and ground state.", "The gap in r²SCAN is typically 20 to 30% too narrow, by our tests."], "caution": "Some of these results are doubtful; see the notes after them.", "values": {"host_band_gap_eV": 6.25, "stable_charges": [0, -1], "further_charges_may_be_stable": true, "transition_levels": [{"charges": "0/-1", "above_valence_band_eV": 1.75, "below_conduction_band_eV": 4.51, "kind": "hole localised at the defect"}], "formation_energy_with_fermi_level_at_valence_band_top_eV": {"0": 1.42, "-1": 3.16}, "formation_energy_with_fermi_level_in_mid_gap_eV": 0.04, "growth_for_these_energies": {"favours_the_defect": "most", "chemical_potentials_from_elements_at_0_K_eV": {"Li": -2.86, "Mg": -5.11}, "in_equilibrium_with": ["O₂ gas at 1000 K and 1 bar", "solid BaSiO₃ from the Materials Project", "solid Ba₂SiO₄ from the Materials Project", "solid Li₂SiO₃ from the Materials Project"]}, "unpaired_electrons": {"0": 1, "-1": 0}, "capture_of_a_carrier": {"charge_before": 0, "captures": "electron", "zero_phonon_line_eV": 4.51, "relaxation_energy_eV": 1.47, "mean_phonon_energy_meV": 68, "huang_rhys_factor": 21.7, "classical_barrier_to_nonradiative_capture_eV": 1.57, "emission_peak_if_radiative_eV": 3.04, "emission_width_at_300_K_eV": 0.8}}, "structure": {"cell": {"a": 8.429, "b": 10.739, "c": 8.463, "beta": 110.77}, "sites": [["Ba", "8f", 0.2264, 0.0437, 0.4742], ["Mg", "4e", 0, 0.7417, 0.25], ["Si", "8f", 0.1145, 0.2835, 0.1367], ["O", "4e", 0, 0.3343, 0.25], ["O", "8f", 0.0291, 0.3523, 0.9551], ["O", "8f", 0.1105, 0.1337, 0.132], ["O", "8f", 0.1983, 0.1567, 0.7673]], "relaxed_in": "r²SCAN", "starting_structure": "a calculated one from the Materials Project"}, "ground_state": {"method": "r²SCAN", "program": "our DFT code", "energy_above_hull_meV_per_atom": 0, "magnetic_order": "none"}, "notes_on_the_results": {"notes": ["Aligned by the mean electrostatic potential, HSE06's valence-band top lies 0.81 eV below r²SCAN's, and its conduction-band bottom 0.25 eV above r²SCAN's, whose gap is 5.19 eV with the supercell's settings. Unless it is said below, a deep level stays put while those edges move, so its depth changes by that edge's shift.", "At the level (0/−1) the hole is localised on a pair of O that were 3.01 Å apart. Its energy is taken from the orbital that it empties, in the distorted cell with that orbital filled, since r²SCAN would spread it out, and moves with the valence-band top from r²SCAN to HSE06. It isn't known whether the defect can turn positive, since no starting structure put a second hole into the first one's distortion.", "At a charge of −1, it has 4 O at 1.95 to 2.00 Å, where Mg had 4 O at 1.95 Å. At a charge of 0 the defect has the localised hole. It is shared by two O, which close from 3.01 to 2.51 Å and hold 60% and 24% of its orbital.", "At a charge of 0 the defect can capture an electron from the conduction-band bottom, which frees 4.51 eV. The atoms then move, by 3.8 amu^½ Å in mass-weighted distance, and give 1.47 eV to phonons, so the emission peaks at 3.04 eV. Of that relaxation, 0.41 eV is the correction for the cell's size, mostly for the ions' polarisation beyond it. The motion and its forces are only those within the cell. By the forces that set off that motion, the phonons' mean energy is 68 meV, and so the Huang–Rhys factor is 22. That makes the band 0.74 eV wide at half its height in the cold, and 0.80 eV at 300 K. The two states' parabolas cross 1.6 eV up, which is the classical barrier to capture without light. Any error in HSE06's gap passes into these energies. Stiff modes rule the phonons' mean energy, so the Huang–Rhys factor is a lower bound. In our tests in GaN, this method's emission peaks were 0.15 to 0.9 eV too low.", "At a charge of +1, r²SCAN's own state would be stable. It is left out, since this method can't put a further hole's energy on the same footing as the trapped first one's, so the defect may well turn positive.", "These further numbers aren't settled. A state at a charge of +1 isn't counted, since this method can't put a further, loosely held hole on the same footing as the trapped first one. If it is counted, then by r²SCAN's own states, at +1, 0 and −1, without the trapped one, (+1/0) lies 0.76 eV above the valence-band top.", "By this method a hole also traps itself in the perfect crystal, by 0.79 eV, so no more than the rest of its depth binds it to the defect.", "O₂ is taken as no richer than at 1000 K and 1 bar, and all else is at 0 K. With the Fermi level less than 3.09 eV below the conduction-band bottom its energy is below zero, so it would form until it had pushed the Fermi level back.", "Only the nearest neighbours are listed, so longer bonds may be left out. HSE06 often makes so wide a gap too narrow, by a few tenths of an eV or, in the widest, by over 2 eV, so levels may lie further from one edge or both than is given, and one just inside the true gap may be missed. The edges' error also passes into the formation energies of charged states, and of those with a shallow or localised carrier.", "Another form of this crystal is 1 meV per atom lower, so this one may be unstable to a distortion that this supercell can't hold."]}, "run_times": {"this_property": ["Our DFT code, r²SCAN single point (24 atoms, 30 k-points): 12 s on 4 vCPUs (AMD EPYC).", "Our DFT code, HSE06 single point with band energies (24 atoms, 18 k-points, bands at 1 k-point): 72 s on 16 vCPUs (AMD EPYC).", "Our DFT code, r²SCAN single point with band energies (24 atoms, 63 k-points, bands at 4 k-points): 9 s on 16 vCPUs (AMD EPYC).", "Our DFT code, r²SCAN DFPT Γ-point phonons, permittivity and Born charges with their ground state (24 atoms, 30 k-points, further k-points of its own for the field's response): 49 s on 16 vCPUs (AMD EPYC).", "pydefect, finite-size charge corrections, 15 runs: 2 s each on 4 vCPUs, summing to 30 s.", "Its runs, timed or not, include those on the perfect crystal, and any on an element, but not those behind its hull of competing phases."]}}